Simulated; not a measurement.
{"formula": "Co3CuSb12", "space_group": "R-3", "property": "orbital make-up of the electronic states", "method": {"name": "r²SCAN, with Löwdin's projections of the states", "program": "our DFT code", "known_error": "In our tests on 61 crystals, our DFT code and VASP agreed within 0.05 eV on a centre and 1 point on a share nine times in ten, but another choice of orbitals often changes a share by 10 to 60% of itself, and typically moves a centre by 0.1 eV, or by 0.3 for an early metal's d and 0.7 for a metal's p."}, "notes": ["Our DFT code projects the states on free atoms' orbitals, made orthogonal by Löwdin's method, and our own script averages over energy, so counts and shares are approximate.", "A shell's centre is the mean energy of the middle 80% of its filled states, over all its element's atoms, and its marks are the means around their 10% and 90% points. Its count includes its share of the bonds, so a formally empty shell has one too.", "Energies are from the Fermi level, and states are counted down to −12 eV, or −17 for Sb 5s and Sb 5p. A shell may have gaps between its marks, so its centre is a mean and needn't be a level. Weight in a distant band can pull a mark far out, and the centre too.", "Densities of states are of both spins, and are converged to about 5%, except beside narrow peaks and in dips. Those at the Fermi level are averaged over about 0.1 eV, so beside a steep edge they take in its tail.", "The rest of the states lies in shells that aren't named, such as most elements' outer s, or in no orbital, as between the atoms. Most metals' empty p shells aren't projected on, so their neighbours' counts and shares take in part of that weight.", "These states are calculated without spin–orbit coupling, which would split Sb 5p.", "The remaining notes are on the crystal's structure and ground state.", "r²SCAN puts the magnetic metals Cr, Fe and Co too low in energy beside many of their compounds, so one that has been made can seem unstable, most of all where that element is among its competing phases."], "values": {"filled_shells": {"Co 3d": {"electrons_per_atom": 8.0, "centre_eV": -2.07, "lower_mark_eV": -3.6, "upper_mark_eV": -1.2}, "Cu 3d": {"electrons_per_atom": 9.7, "centre_eV": -4.0, "lower_mark_eV": -4.8, "upper_mark_eV": -3.1}, "Sb 5s": {"electrons_per_atom": 1.7, "centre_eV": -9.63, "lower_mark_eV": -12.1, "upper_mark_eV": -5.0}, "Sb 5p": {"electrons_per_atom": 3.3, "centre_eV": -3.49, "lower_mark_eV": -7.7, "upper_mark_eV": -1.3}}, "states_at_the_fermi_level_per_eV_per_atom": 0.28, "mean_states_per_eV_per_atom_in_ranges_from_the_fermi_level": {"−1.5 to 0 eV": 0.5, "−0.3 to 0 eV": 0.34, "0 to 0.3 eV": 0.41, "0 to 1.5 eV": 0.48}, "shares_at_the_fermi_level_percent": {"Sb 5p": 50, "Co 3d": 31, "Sb 5s": 11, "Cu 3d": 5, "the rest": 3}, "states_at_the_fermi_level_per_eV_per_atom_of_its_element": {"Co 3d": 0.47, "Cu 3d": 0.24, "Sb 5s": 0.04, "Sb 5p": 0.19}}, "structure": {"cell": {"a": 12.978, "c": 7.873}, "sites": [["Co", "9d", 0.5, 0, 0.5], ["Cu", "3b", 0, 0, 0.5], ["Sb", "18f", 0.0058, 0.1769, 0.3264], ["Sb", "18f", 0.0577, 0.7833, 0.1168]], "relaxed_in": "r²SCAN", "starting_structure": "a calculated one, made by putting other elements into a structure from the Materials Project or the Crystallography Open Database and relaxing it with the learned potential PET-OMat"}, "ground_state": {"method": "r²SCAN", "program": "our DFT code", "energy_above_hull_meV_per_atom": 45, "magnetic_order": "none"}, "notes_on_the_results": {"notes": ["Within 1.5 eV of the Fermi level the density of states, per eV and atom and averaged over about 0.1 eV, is highest (1.36) at the lower end of that range. Within 1.5 eV of the Fermi level it is lowest (0.008) at −0.65 eV."]}, "run_times": {"this_property": ["Our DFT code, r²SCAN single point with density of states (16 atoms, 6×6×6 k-mesh, 10×10×10 k-mesh for the density of states): 1.9 min on 16 vCPUs (Intel Xeon)."]}}